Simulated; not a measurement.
{"formula": "Sc11Mg9Zn4", "space_group": "Cmmm", "property": "Bader charges", "method": {"name": "r²SCAN, with Bader's analysis of the density", "program": "our DFT code", "known_error": "In our tests on over 100 crystals, our DFT code's and VASP's mean charges of an element differed by 0.01 e in the median, and by about 0.3 e at most, in perchlorates, where our DFT code's match a calculation with all the electrons."}, "notes": ["Sites are numbered by element in the order of the structure's list, and are given only where an element's atoms differ by 0.05 e or more.", "A Bader charge is not an oxidation state: in a salt it's usually smaller, and in an alloy it also counts how the atoms share the space.", "Our own script averages the atoms' charges, and gives any maximum of the density on a bond between two like atoms of a non-metal or metalloid to those atoms.", "Electrons between the atoms, as in an electride, count as an atom's unless the density has a maximum there."], "caution": "Some of these results are doubtful; see the notes after them.", "structure": {"cell": {"a": 14.075, "b": 21.165, "c": 3.51}, "sites": [["Sc", "2a", 0, 0, 0], ["Sc", "4g", 0.2953, 0, 0], ["Sc", "4i", 0, 0.1577, 0], ["Sc", "4i", 0, 0.3634, 0], ["Sc", "8p", 0.2449, 0.1702, 0], ["Mg", "2c", 0.5, 0, 0.5], ["Mg", "8q", 0.1106, 0.2575, 0.5], ["Mg", "8q", 0.1401, 0.0746, 0.5], ["Zn", "8q", 0.1456, 0.4026, 0.5]], "relaxed_in": "r²SCAN", "starting_structure": "a calculated one from the Alexandria database"}, "values": {"mean_charges_e": {"Sc": 1.11, "Mg": null, "Zn": -2.6}, "charges_of_unlike_sites_e": {"Sc1": 0.81, "Sc2": 1.35, "Sc3": 0.91, "Sc4": 1.36, "Sc5": 1.05}, "mean_basin_volumes_Å3": {"Sc": 16.3, "Mg": 20.8, "Zn": 35.8}, "electrons_outside_the_atoms_per_formula_unit": null}, "ground_state": {"method": "r²SCAN", "program": "our DFT code", "energy_above_hull_meV_per_atom": 19, "magnetic_order": "ferromagnetic", "kind_of_order_is_decided_in_this_method": false}, "notes_on_the_results": {"notes": ["The density has maxima away from the nuclei, whose 1.49 electrons per formula unit belong to no atom.", "Some are so faint that a small change of the density could remove them. Mg has −0.04 e with them and about −0.21 without, so its charge is not settled.", "The basins leave out 3% of the cell, where the density is under 0.001 electrons per bohr³ or belongs to no atom.", "The remaining notes are on the crystal's structure and ground state.", "The magnetic order is undecided, since the lowest states are too close to rank with confidence. DFT often gives a metal weak moments that the real one lacks, so this one's may not be real."]}, "run_times": {"this_property": ["Our DFT code, r²SCAN single point with Bader charges (24 atoms, 192 k-points, spin-polarised): 5.3 min on 16 vCPUs (Intel Xeon)."]}}